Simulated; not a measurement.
{"title": "On ZnF₂(110), Al(CH₃)₃ hands one CH₃ to one Zn atom that has 1 already, and leaves with one of the surface's halogen atoms", "sort": "barrier of a ligand exchange", "process": "A model of a step in thermal atomic layer etching. Materials and reagents are varied systematically, so this pair needn't be a known or workable etch.", "equation": "F* + Al(CH₃)₃ → CH₃* + AlF(CH₃)₂", "notation": "A star marks what is bound to the surface. Each gas is the one written molecule, though some would condense or form dimers, as those of Al and Ga do strongly.", "surface": "ZnF₂(110). The reacting atom is one of the top Zn atoms, chosen for its low coordination. Before any exchange it has 5 F as neighbours, of which no F is terminal. Only paths that hand the ligand to that atom were searched. It already carries 1 CH₃ in place of as many of the surface's F, in the lowest form that a search with the potential and DFT's relaxations found.", "series": [{"series": "On fluorides and fluorinated surfaces, Al(CH₃)₃ hands one CH₃ to a metal atom that has 1 already, and leaves with one of the surface's halogen atoms", "what_changes": "the surface", "here": "ZnF₂(110)"}, {"series": "On ZnF₂(110), Al(CH₃)₃ hands one CH₃ after another to one Zn atom", "what_changes": "the number that the atom has already", "here": 1}], "method": {"slab": "The slab was cut from the crystal, at r²SCAN+rVV10's lattice, as a stoichiometric and nonpolar one whose ending the learned potential PET-MAD chose. Both its sides were relaxed in r²SCAN+rVV10 before its lowest atoms were held. For this record DFT relaxed all but the 40 held atoms of the slab's 147 (Zn₄₈CH₃F₉₅), in a periodic cell of 13.24 by 14.13 Å at 62° (1.65 nm²) that is 25 Å high.", "dft": "Plane-wave PAW DFT, with a cutoff of 570 eV (around which the plane waves fade out), the Γ point alone, Gaussian smearing of 0.02 eV and a dipole correction. Each gas is one molecule in a box, at the same cutoff. Structures were converged on r²SCAN+rVV10's own forces, to 0.03 eV/Å unless a doubt says otherwise, by our optimiser, in which a learned potential only chooses the next point. Each energy is then a single point with a search for lower electronic states, magnetic ones included. The values in HSE06-D3(BJ), rev-vdW-DF2, RPBE and ωB97M-V are such single points on r²SCAN+rVV10's structures, and not those methods' own minima or saddles. RPBE has no dispersion term, so can put a state that dispersion binds, as it does a large adsorbed molecule, far too high.", "search": "Paths were searched with the potential PET-MAD (PET-MAD-S 1.6, learned from r²SCAN without spin), with D3(BJ) added. From 48 choices of reacting atoms it relaxed 308 poses with the bonds half made, tried to climb from 59 of them to saddles, and drove the bonds from 30 other starts, and found 38 paths, repeats included. The choices were of these sorts: Al goes to a bridging F of the same Zn atom; Al goes to a bridging F that isn't bonded to that Zn atom. 5 of the lowest paths were then tried in the DFT run that was kept. The record gives one that runs downhill from the gas if there is one, and otherwise the lowest, preferring those without side reactions. Each saddle has a negative curvature in DFT, and was followed down on both sides. A lower path, or another reaction altogether, may exist. Any barrier between the gas and the path's start wasn't searched for in DFT. Where a path's products lie above its saddle, it was ranked mostly by their energy in the potential. The potential also searched for deeper bound states, from about 30 starts in which the ligand had already passed. DFT relaxed the deeper bound state itself from a given start, which one of this case's own DFT runs had met and passed over.", "zero_point_terms": "They are harmonic, from the vibrations of 15 atoms at and around the reacting bonds, with all the others held. None is given for a value whose free molecule isn't wholly among those atoms.", "warnings": "The optimiser's points go through the program's interface for dynamics, which can warn of a trajectory's energy whenever the search jumps to an unrelated structure. A real change of electronic state at a given structure shows against its single point, and is then listed as a doubt."}, "known_errors": ["This sort missed our check against the temperatures at which chlorosilanes begin to exchange Cl for F on fluoride powders, which tests only an order. Over 14 cases, the path's highest point over the free reagent in r²SCAN+rVV10 put 16 of 22 like pairs (73%) in the measured order, where the mark was 75% and chance gives 50%. No other reagent or sort of surface was tested. Si(CH₃)₄, which doesn't react, lay above SiCl₄ on 5 of the 5 fluorides that have both values, where the mark was 5 of 6. No single step's measured barrier was found.", "A search with twice the effort and another seed led DFT to a highest saddle or a product over 0.1 eV lower in 8 of 28 repeated cases (by up to 1.19 eV), and to another sort of outcome in 3. On bare oxides alone, it found a lower one in 4 of 7. A finer k-mesh changed 14 cases' energies by 0.003 eV on average (0.4% of their mean size), and by at most 0.01.", "Molecules and crystals passed our check of the changes between like cases, against measured or tabulated enthalpies, which include the vibrations that these energies lack. r²SCAN+rVV10's mean errors, with their shares of the enthalpies' mean size, were 0.17 eV (5%) for 19 sublimations of halides, 0.10 eV (9%) for 13 gaseous dimers and adducts, 0.31 eV (33%) for 9 gas reactions that each exchange two to four F for Cl (half of it from InF₃ alone) and 0.33 eV (35%) for 4 reactions that form gaseous acetylacetonates. In the first two groups its values mostly lie above the enthalpies. On r²SCAN+rVV10's structures the four shares were 4, 8, 50 and 52% in HSE06-D3(BJ); 11, 10, 39 and 46% in rev-vdW-DF2; 43, 42, 41 and 53% in RPBE; 4, 5, 35 and 24% in ωB97M-V.", "Energies are electronic ones, extrapolated to no smearing, with no zero-point, thermal or entropy terms and no spin–orbit coupling. They hold for this slab and coverage, and the slab's size wasn't varied for this case."], "doubts": ["Some of these results are doubtful; see the notes after them."], "reacting_bonds": {"site_and_mechanism": "Al goes to a bridging F that isn't bonded to that Zn atom", "bonds_to_form": ["C149–Zn43", "Al148–F129"], "bonds_to_break": ["Al148–C149"]}, "outcome": "One saddle was found on the path. This path's largest rise is from the path's end to the products apart. Off this path, a larger rise is the leaving molecule's desorption (with any later settling of the surface), after the exchange, from the most strongly bound state that was found.", "values": [{"quantity": "barrier", "definition": "The energy of the saddle less that of the adsorbed complex. The path itself starts 0.88 eV above the latter, and no barrier between those two was calculated.", "eV": {"r²SCAN+rVV10": 1.07, "HSE06-D3(BJ)": 0.93, "rev-vdW-DF2": 0.79, "RPBE": 0.36, "ωB97M-V": 0.95}, "agreement": "The slab's 4 methods with dispersion span 0.28 eV, or 26% of r²SCAN+rVV10's value.", "zero_point_term_to_add_eV": {"r²SCAN+rVV10": 0.02}}, {"quantity": "saddle's energy from the gas", "definition": "The energy of the saddle less that of the reactants apart. It's negative where the saddle lies below the gas's level.", "eV": {"r²SCAN+rVV10": -0.9, "HSE06-D3(BJ)": -0.85, "rev-vdW-DF2": -0.79, "RPBE": -0.01, "ωB97M-V": -0.89}, "agreement": "The slab's 4 methods with dispersion agree on the sign, and span 0.11 eV, or 12% of r²SCAN+rVV10's value."}, {"quantity": "reverse barrier", "definition": "The energy of the saddle less that of the path's end.", "eV": {"r²SCAN+rVV10": 1.19, "HSE06-D3(BJ)": 1.04, "rev-vdW-DF2": 0.99, "RPBE": 0.6, "ωB97M-V": 1.06}, "agreement": "The slab's 4 methods with dispersion span 0.20 eV, or 17% of r²SCAN+rVV10's value.", "zero_point_term_to_add_eV": {"r²SCAN+rVV10": 0.01}}, {"quantity": "largest rise", "definition": "Each method's own largest rise from one state to a later one, between the reactants and the products, among the path's states that it calculated. In r²SCAN+rVV10 it's from the path's end to the products apart.", "eV": {"r²SCAN+rVV10": 2.15, "HSE06-D3(BJ)": 1.95, "rev-vdW-DF2": 1.69, "RPBE": 0.69, "ωB97M-V": 2.03}, "agreement": "The slab's 4 methods with dispersion span 0.46 eV, or 21% of r²SCAN+rVV10's value."}, {"quantity": "adsorption energy", "definition": "The energy of the adsorbed complex less that of the reactants apart. It's negative where the gas binds. That state is a chemically bound adduct, with Al148–F134 formed. Only places near the reacting sites were searched.", "eV": {"r²SCAN+rVV10": -1.97, "HSE06-D3(BJ)": -1.77, "rev-vdW-DF2": -1.57, "RPBE": -0.37, "ωB97M-V": -1.85}, "agreement": "The slab's 4 methods with dispersion agree on the sign, and span 0.40 eV, or 20% of r²SCAN+rVV10's value. RPBE, without dispersion, has the same sign as r²SCAN+rVV10."}, {"quantity": "reaction energy", "definition": "The energy of the products apart less that of the reactants apart. It's negative where the step releases energy. The surface after was relaxed from this path's end, and may not be in its lowest form.", "eV": {"r²SCAN+rVV10": 0.06, "HSE06-D3(BJ)": 0.07, "rev-vdW-DF2": -0.09, "RPBE": 0.08, "ωB97M-V": 0.07}, "agreement": "The slab's 4 methods with dispersion disagree on the sign, and span 0.16 eV. RPBE, without dispersion, has the same sign as r²SCAN+rVV10."}, {"quantity": "reaction energy before anything leaves", "definition": "The energy of the path's end less that of the reactants apart.", "eV": {"r²SCAN+rVV10": -2.09, "HSE06-D3(BJ)": -1.88, "rev-vdW-DF2": -1.78, "RPBE": -0.61, "ωB97M-V": -1.96}, "agreement": "The slab's 4 methods with dispersion agree on the sign, and span 0.31 eV, or 15% of r²SCAN+rVV10's value. RPBE, without dispersion, has the same sign as r²SCAN+rVV10."}, {"quantity": "desorption energy of what leaves", "definition": "The energy of the products apart less that of the path's end. It includes the surface's relaxation afterwards, and no barrier to it was searched for.", "eV": {"r²SCAN+rVV10": 2.15, "HSE06-D3(BJ)": 1.95, "rev-vdW-DF2": 1.69, "RPBE": 0.69, "ωB97M-V": 2.03}, "agreement": "The slab's 4 methods with dispersion agree on the sign, and span 0.46 eV, or 21% of r²SCAN+rVV10's value. RPBE, without dispersion, has the same sign as r²SCAN+rVV10."}, {"quantity": "reaction energy once the surface has settled", "definition": "The same equation's energy, with the surface after in the lowest form that was found for the ligand on that atom. It was relaxed by DFT, at a cutoff of 570 eV throughout, and no path to it was calculated. This record's doubts don't cover that form. In that form, a ligand is mainly bonded to a neighbouring Zn atom.", "eV": {"r²SCAN+rVV10": -0.39, "rev-vdW-DF2": -0.54, "RPBE": -0.4, "HSE06-D3(BJ)": -0.39, "ωB97M-V": -0.35}, "agreement": "The slab's 4 methods with dispersion agree on the sign, and span 0.19 eV, or 49% of r²SCAN+rVV10's value. RPBE, without dispersion, has the same sign as r²SCAN+rVV10."}, {"quantity": "energy of the deepest bound state that was found", "definition": "From the reactants apart. DFT relaxed it from a given start. The way into it wasn't calculated. In it the exchange is done, and the molecule that is to leave is still adsorbed. It has the bonds Zn36–F134 2.13, Zn42–C153 1.95, Zn48–C157 2.22, F124–Al148 1.77, F134–Al148 1.72, Al148–C149 1.93 and Al148–C157 2.03 Å. Zn38 has moved 2.0 Å.", "eV": {"r²SCAN+rVV10": -2.26, "HSE06-D3(BJ)": -1.87, "rev-vdW-DF2": -1.8, "RPBE": -0.15, "ωB97M-V": -1.98}, "agreement": "The slab's 4 methods with dispersion agree on the sign, and span 0.46 eV, or 20% of r²SCAN+rVV10's value. RPBE, without dispersion, has the same sign as r²SCAN+rVV10."}, {"quantity": "rise from that state", "definition": "The energy of the leaving gas and the surface after the step, less that state's. It is the leaving molecule's desorption (with any later settling of the surface), after the exchange, from the most strongly bound state that was found. It matters only if the molecule reaches that state. The other values count from the path's own states.", "eV": {"r²SCAN+rVV10": 2.32, "HSE06-D3(BJ)": 1.94, "rev-vdW-DF2": 1.7, "RPBE": 0.23, "ωB97M-V": 2.05}, "agreement": "The slab's 4 methods with dispersion span 0.62 eV, or 27% of r²SCAN+rVV10's value."}], "notes": ["The bond Al148–F129 is already made at the path's start, so the reagent is chemically bound there, and any barrier to that bond's forming is unknown.", "No rate is given, since the barrier or the vibrations that were calculated don't support one."], "states": {"about": "All of these are r²SCAN+rVV10's, unless a key names another method. An atom's number is its place in the cell, and a bonded neighbour is any atom within about 1.3 times the sum of the covalent radii, which at a saddle can be a mere contact. Energies count from the surface before the step, with any arriving gas far away. An imaginary wavenumber is from DFT's curvature along a direction that the optimiser's model gave, so its size is a lower limit. Stiff vibrations are the harmonic ones above 1300 cm⁻¹, of the atoms around the reacting bonds alone. A slab's gap and edges are those of the whole thin slab at its k-points, surface states and underside included, so they aren't the material's own. Where a molecule has no bound empty level, its LUMO is a state of its box. The dipole is the whole cell's, and is positive where its positive end is on top.", "in_order": [{"state": "the surface before the step", "is": "a minimum", "bonded_neighbours_Å": {"Zn43": "C144 1.92, F97 2.05, F130 2.10, F100 2.12", "F129": "Zn20 1.91, Zn22 1.95"}, "bader_charges_e": {"Zn43": 1.12, "F129": -0.75}, "gap_eV": {"r²SCAN+rVV10": 2.5, "HSE06-D3(BJ)": 3.49}, "band_edges_from_the_vacuum_eV": {"r²SCAN+rVV10": {"highest_filled": -6.92, "lowest_empty": -4.41}, "HSE06-D3(BJ)": {"highest_filled": -7.46, "lowest_empty": -3.96}}, "dipole_e_Å": 0.13}, {"state": "the arriving gas", "is": "a molecule of AlC₃H₉", "lengths_Å": {"Al148–C149": 1.95}, "stiff_vibrations_per_cm": [1443, 1446, 3009, 3071, 3098], "bonded_neighbours_Å": {"Al148": "C149 1.95, C153 1.95, C157 1.95", "C149": "H150 1.09, H151 1.09, H152 1.10, Al148 1.95"}, "bader_charges_e": {"Al148": 2.35, "C149": -0.75}, "homo_lumo_gap_eV": {"r²SCAN+rVV10": 5.76, "HSE06-D3(BJ)": 6.42}}, {"state": "the adsorbed complex", "is": "a minimum off the path, the lowest that was found with the gas whole, which may lie at another site", "energy_eV": -1.97, "lengths_Å": {"Al148–C149": 1.98, "Al148–F134": 1.8, "C157–Zn48": 2.13}, "stiff_vibrations_per_cm": [1415, 1456, 2949, 3008, 3066], "bonded_neighbours_Å": {"Zn48": "F121 2.06, F99 2.10, F114 2.11, F96 2.11, F124 2.13, C157 2.13", "F134": "Al148 1.80, Zn38 2.09, Zn36 2.16", "Al148": "F134 1.80, C153 1.94, C149 1.98, C157 2.11", "C149": "H151 1.09, H150 1.10, H152 1.10, Al148 1.98", "C157": "H158 1.09, H160 1.10, H159 1.10, Al148 2.11, Zn48 2.13"}, "bader_charges_e": {"Zn48": 1.41, "F134": -0.86, "Al148": 2.44, "C149": -0.68, "C157": -0.73, "sum over the atoms from the gas": 0.28}, "gap_eV": {"r²SCAN+rVV10": 2.72, "HSE06-D3(BJ)": 3.75}, "dipole_e_Å": 0.32, "other_bonds_since_the_reactants": "Zn48–C157 and F134–Al148 formed"}, {"state": "the path's start", "is": "a minimum", "energy_eV": -1.08, "lengths_Å": {"C149–Zn43": 2.01, "Al148–F129": 1.79, "Al148–C149": 2.16}, "other_bonds_since_the_reactants": "Zn22–F129, Zn43–F97 and Zn43–F100 parted"}, {"state": "the saddle", "is": "a saddle", "energy_eV": -0.9, "lengths_Å": {"C149–Zn43": 1.97, "Al148–F129": 1.76, "Al148–C149": 2.56}, "angles_deg": {"Al148–C149–Zn43": 150, "C149–Al148–F129": 80}, "imaginary_wavenumber_per_cm": 99, "stiff_vibrations_per_cm": [1435, 1455, 3013, 3130, 3146], "bonded_neighbours_Å": {"Zn43": "C144 1.93, C149 1.97", "F129": "Al148 1.76, Zn20 2.02", "Al148": "F129 1.76, C153 1.94, C157 1.97", "C149": "H150 1.09, H151 1.09, H152 1.09, Zn43 1.97"}, "bader_charges_e": {"Zn43": 0.92, "F129": -0.87, "Al148": 2.43, "C149": -0.46}, "gap_eV": {"r²SCAN+rVV10": 2.25, "HSE06-D3(BJ)": 3.2}, "dipole_e_Å": 0.49, "other_bonds_since_the_reactants": "Zn22–F129, Zn43–F97 and Zn43–F100 parted"}, {"state": "the path's end", "is": "a minimum", "energy_eV": -2.09, "lengths_Å": {"C149–Zn43": 1.93, "Al148–F129": 1.77, "Al148–C149": 4.98}, "stiff_vibrations_per_cm": [1455, 1455, 3021, 3102, 3120], "bonded_neighbours_Å": {"Zn43": "C149 1.93, C144 2.19, F134 2.14, F120 2.17", "F129": "Al148 1.77, Zn20 2.03", "Al148": "F129 1.77, F135 1.80, C153 1.94, C157 1.97", "C149": "H150 1.09, H152 1.09, H151 1.09, Zn43 1.93"}, "bader_charges_e": {"Zn43": 1.04, "F129": -0.86, "Al148": 2.48, "C149": -0.35}, "gap_eV": {"r²SCAN+rVV10": 2.53, "HSE06-D3(BJ)": 3.53}, "dipole_e_Å": 0.41, "other_bonds_since_the_reactants": "Zn40–F123, Zn43–F120, Zn43–F134, Zn44–C144 and F135–Al148 formed, and Zn22–F129, Zn43–F97, Zn43–F100, Zn43–F130 and Zn44–F123 parted"}, {"state": "the surface after the step", "is": "a minimum", "lengths_Å": {"C149–Zn43": 1.93}, "stiff_vibrations_per_cm": [1456, 1457, 3026, 3108, 3121], "bonded_neighbours_Å": {"Zn43": "C149 1.93, C144 2.18, F134 2.13, F120 2.20", "C149": "H150 1.09, H152 1.09, H151 1.09, Zn43 1.93"}, "bader_charges_e": {"Zn43": 1.03, "C149": -0.34}, "gap_eV": {"r²SCAN+rVV10": 2.46, "HSE06-D3(BJ)": 3.45}, "band_edges_from_the_vacuum_eV": {"r²SCAN+rVV10": {"highest_filled": -6.66, "lowest_empty": -4.21}, "HSE06-D3(BJ)": {"highest_filled": -7.21, "lowest_empty": -3.76}}, "dipole_e_Å": 0.34, "other_bonds_since_the_reactants": "Zn40–F123, Zn43–F120, Zn43–F134 and Zn44–C144 formed, and Zn43–F97, Zn43–F100, Zn43–F130 and Zn44–F123 parted"}, {"state": "the leaving gas", "is": "a molecule of AlC₂H₆F", "lengths_Å": {"Al148–F129": 1.66}, "bonded_neighbours_Å": {"F129": "Al148 1.66", "Al148": "F129 1.66, C153 1.94, C157 1.94"}, "bader_charges_e": {"F129": -0.89, "Al148": 2.41}, "homo_lumo_gap_eV": {"r²SCAN+rVV10": 6.16, "HSE06-D3(BJ)": 6.67}}]}, "structures": {"about": "Positions in Å of the reacting groups and the atoms that hold them, with the vacuum along +z. The minima and saddles are r²SCAN+rVV10's. The slab is periodic in its plane, so two bonded atoms may be printed a cell apart.", "the path's start": "Zn20 13.32 1.55 13.88; Zn43 11.52 6.66 16.64; F120 8.67 4.44 14.31; F129 13.30 2.94 15.40; F130 13.15 6.31 15.15; F134 6.50 6.24 15.10; F135 13.23 -0.03 15.05; C144 10.76 8.43 16.67; Al148 12.48 2.70 16.97; C149 11.86 4.76 17.19; H150 11.30 4.57 18.09; H151 12.94 4.90 17.27; H152 11.43 4.46 16.23; C153 13.84 2.26 18.28; H154 13.47 2.30 19.31; H155 14.21 1.24 18.13; H156 14.71 2.92 18.23; C157 10.86 1.61 16.75; H158 10.44 1.34 17.73; H159 10.04 2.07 16.20; H160 11.12 0.66 16.26", "the saddle": "Zn20 13.33 1.55 13.68; Zn43 11.59 6.08 16.85; F120 8.67 4.47 14.26; F129 13.31 2.71 15.33; F130 13.21 6.24 15.18; F134 6.50 6.25 15.10; F135 13.22 0.10 15.10; C144 10.77 7.82 16.72; Al148 12.63 1.83 16.70; C149 12.01 4.23 17.36; H150 11.64 3.96 18.35; H151 13.10 4.13 17.29; H152 11.46 3.71 16.57; C153 13.98 1.38 18.01; H154 13.61 1.50 19.03; H155 14.30 0.34 17.91; H156 14.88 2.00 17.92; C157 10.82 1.09 16.61; H158 10.44 0.88 17.62; H159 10.05 1.72 16.15; H160 10.84 0.11 16.10", "the path's end": "Zn20 13.27 1.54 13.71; Zn43 8.81 5.82 15.84; F120 8.63 4.58 14.07; F129 13.06 2.39 15.54; F130 13.19 6.30 15.06; F134 6.84 6.23 15.13; F135 13.18 -0.09 15.24; C144 9.42 7.77 15.05; Al148 12.62 1.01 16.55; C149 9.19 4.56 17.24; H150 9.09 4.99 18.24; H151 10.21 4.19 17.13; H152 8.50 3.72 17.16; C153 13.78 0.88 18.10; H154 13.55 1.65 18.85; H155 13.68 -0.08 18.61; H156 14.83 1.00 17.84; C157 10.67 0.71 16.61; H158 10.29 0.50 17.61; H159 10.06 1.54 16.23; H160 10.41 -0.20 16.04", "the deeper bound state": "Zn20 13.24 1.55 14.02; Zn22 13.25 4.63 13.80; Zn36 19.78 4.45 13.88; Zn42 10.00 3.18 14.18; Zn43 11.07 6.15 15.31; Zn48 16.52 6.19 14.00; F97 11.27 4.91 13.77; F100 11.23 7.84 13.90; F124 18.00 7.99 13.91; F129 13.20 3.15 15.08; F130 13.08 6.24 15.11; F134 19.74 6.19 15.11; C144 9.83 6.56 16.72; Al148 18.57 7.39 15.48; C149 19.19 8.87 16.55; H150 19.43 8.58 17.58; H151 20.13 9.26 16.13; H152 18.49 9.70 16.61; C153 10.09 3.03 16.12; H154 10.96 3.53 16.54; H155 10.16 1.97 16.41; H156 9.18 3.43 16.58; C157 16.93 6.42 16.18; H158 17.54 5.83 16.88; H159 16.47 7.24 16.74; H160 16.09 5.73 16.01"}, "notes_on_the_results": {"doubts": ["The path's start lies 0.88 eV above the adsorbed complex. No path up to it was converged, so a higher saddle may lie there.", "By the path's end, Zn44–F123 parted too. The equation doesn't show that, and the energies include it.", "By the surface after the step, Zn40–F123 formed too. The equation doesn't show that, and the energies include it.", "By the surface after the step, Zn43 has lost 3 further bonds and risen 0.7 Å. So this path also pulls that atom from its site, and says little about the step at a more open one.", "At the path's start Zn43 has already lost F97 and F100. That opening's saddle wasn't sought, and may be the higher one.", "In the adsorbed complex, from which the barrier counts, the gas is bonded to Zn48 and F134 and not to the reacting site. In r²SCAN+rVV10 0.88 eV of that value is its move from there to the path's start.", "This path leaves the surface 0.45 eV above its lowest form, so its reaction energy, and any rise to its products, overstate what the exchange has to cost."]}, "run_times": ["search for low forms with the learned potential PET-MAD and D3(BJ), 4 runs (141 to 150 atoms): 1,595 to 2,457 s each on 16 vCPUs (AMD EPYC, Intel Xeon).", "r²SCAN+rVV10 relaxation, with the learned potential PET-MAD choosing the steps, 27 runs (144 to 160 atoms): 42 to 821 s each on 16 vCPUs (AMD EPYC, AMD EPYC 9755, Intel Xeon, Intel Xeon 6975P-C).", "r²SCAN+rVV10 single point, with a search for lower electronic states, 30 runs (144 to 160 atoms): 86 to 300 s each on 16 vCPUs (AMD EPYC, AMD EPYC 9755, Intel Xeon 6975P-C).", "search for a molecule's low forms with the learned potential OrbMol-v2, 2 runs (10 to 13 atoms): 18 s each on 8 vCPUs (AMD EPYC).", "search for the step's paths with the learned potential PET-MAD and D3(BJ), 2 runs (160 atoms): 7,164 to 10,558 s each on 16 vCPUs (AMD EPYC, Intel Xeon).", "r²SCAN+rVV10 relaxation of a molecule in the DFT code, with the learned potential PET-MAD choosing the steps, 4 runs (10 to 13 atoms): 21 to 46 s each on 8 vCPUs (AMD EPYC, AMD EPYC 9755).", "r²SCAN+rVV10 single point of a molecule in the DFT code, with a search for lower electronic states, 6 runs (10 to 13 atoms): 26 to 50 s each on 8 vCPUs (AMD EPYC, AMD EPYC 9755).", "r²SCAN+rVV10 search for saddles and their ends in the DFT code, with the learned potential PET-MAD choosing the steps, 2 runs (160 atoms): 6,160 to 12,109 s each on 16 vCPUs (AMD EPYC, AMD EPYC 9755).", "search for the lowest product with the learned potential PET-MAD and D3(BJ) (160 atoms): 528 s on 16 vCPUs (AMD EPYC).", "rev-vdW-DF2 single point of a molecule in the DFT code, with a search for lower electronic states, 5 runs (10 to 13 atoms): 19 to 33 s each on 8 vCPUs (AMD EPYC, AMD EPYC 9755).", "RPBE single point of a molecule in the DFT code, with a search for lower electronic states, 5 runs (10 to 13 atoms): 11 to 19 s each on 8 vCPUs (AMD EPYC, AMD EPYC 9755).", "HSE06-D3(BJ) single point of a molecule in the DFT code, with a search for lower electronic states, 5 runs (10 to 13 atoms): 29 to 46 s each on 8 vCPUs (AMD EPYC, AMD EPYC 9755).", "ωB97M-V single point of a molecule in the DFT code, with a search for lower electronic states, 3 runs (10 to 13 atoms): 117 to 121 s each on 8 vCPUs (AMD EPYC, AMD EPYC 9755).", "rev-vdW-DF2 single point, with a search for lower electronic states, 7 runs (144 to 160 atoms): 45 to 186 s each on 16 vCPUs (AMD EPYC, AMD EPYC 9755, Intel Xeon, Intel Xeon Platinum 8488C).", "RPBE single point, with a search for lower electronic states, 7 runs (144 to 160 atoms): 37 to 140 s each on 16 vCPUs (AMD EPYC, AMD EPYC 9755, Intel Xeon, Intel Xeon 6975P-C).", "HSE06-D3(BJ) single point, with a search for lower electronic states, 5 runs (147 to 160 atoms): 17 to 22 s each on one H100.", "ωB97M-V single point, with a search for lower electronic states, 5 runs (147 to 160 atoms): 42 to 58 s each on one H100.", "r²SCAN+rVV10 force constants by finite differences in the DFT code, 8 runs (147 to 160 atoms): 550 to 2,063 s each on 16 vCPUs (AMD EPYC 9755, Intel Xeon 6975P-C, Intel Xeon Platinum 8488C).", "r²SCAN+rVV10 force constants by finite differences in the DFT code, 4 runs (10 to 13 atoms): 66 to 542 s each on 8 vCPUs (AMD EPYC, AMD EPYC 9755, Intel Xeon).", "rev-vdW-DF2 single points on 4 structures in the DFT code, with a search for lower electronic states (160 atoms): 423 s on 16 vCPUs (Intel Xeon 6975P-C).", "RPBE single points on 4 structures in the DFT code, with a search for lower electronic states (160 atoms): 332 s on 16 vCPUs (Intel Xeon 6975P-C).", "HSE06-D3(BJ) single points on 4 structures in the DFT code, with a search for lower electronic states (160 atoms): 80 s on one H100.", "ωB97M-V single points on 4 structures in the DFT code, with a search for lower electronic states (160 atoms): 198 s on one H100.", "search for bound states with the learned potential PET-MAD and D3(BJ) (160 atoms): 623 s on 16 vCPUs (AMD EPYC).", "search for low forms with the learned potential PET-MAD and D3(BJ), 2 runs (141 to 144 atoms): 1,988 to 2,667 s each on 32 vCPUs (AMD EPYC, Intel Xeon).", "HSE06-D3(BJ) single point, with a search for lower electronic states, 2 runs (144 to 147 atoms): 18 s each on one H200.", "ωB97M-V single point, with a search for lower electronic states, 2 runs (144 to 147 atoms): 44 to 51 s each on one H200.", "r²SCAN+rVV10 relaxation of a molecule in the DFT code, with the learned potential OrbMol-v2 choosing the steps, 2 runs (10 to 13 atoms): 20 to 28 s each on 16 vCPUs (AMD EPYC).", "a run of the DFT code that needed more memory, 2 runs (10 to 13 atoms): 31 to 49 s each on 8 vCPUs (AMD EPYC).", "ωB97M-V single point of a molecule in the DFT code, with a search for lower electronic states, 2 runs (10 to 13 atoms): 19 s each on one H200."]}